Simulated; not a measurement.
{"formula": "Cu2ZnSn0.625Ge0.375S4", "space_group": "Pmn2_1", "property": "random alloy", "of": {"alloy": "Cu2ZnSn1-xGexS4", "x": 0.375}, "method": {"name": "r²SCAN on a special quasirandom cell of 128 atoms, at 0 K and without the entropy of mixing; the gap is HSE06's without spin–orbit coupling, self-consistent on one k-point, plus what a dense mesh adds in the end members, and with degenerate band edges averaged", "program": "The DFT code, and icet 4.0 for the arrangement", "known_error": "In our tests on 80 compounds of Cu or Ag, HSE06 missed the measured gap by 0.35 eV on average, and was usually too narrow; in 15 alloys, mostly of tetrahedral semiconductors, its bowing was 0.2 eV off on average."}, "notes": ["In our tests two codes' mixing energies differed by up to 1.3 meV per atom, which here would be 0.04 eV in the interaction parameter.", "The distances are means over each shared site's 4 nearest atoms.", "The formation energy is relative to fcc Cu, hcp Zn, diamond Ge, grey Sn and orthorhombic S₈."], "values": {"band_gap_eV": 1.41, "band_gap_with_spin_orbit_eV": 1.41, "gap_type": "direct", "valence_top_at": "Γ", "conduction_bottom_at": "Γ", "bowing_at_this_x_eV": 0.11, "end_members_gaps_in_this_structure_eV": {"Cu2ZnSnS4": 1.22, "Cu2ZnGeS4": 1.78}, "mixing_energy_meV_per_atom": 3.2, "interaction_parameter_eV_per_shared_site": 0.11, "formation_energy_eV_per_atom": -0.561, "density_g_per_cm3": 4.53, "volume_Å3_per_atom": 19.34, "volume_above_vegards_law_percent": 0.0, "mean_nearest_neighbour_distances_Å": {"Sn–S": 2.43, "Ge–S": 2.27}}, "structure": {"cell": {"a": 7.535, "b": 6.566, "c": 6.255}, "sites": [["Cu", "4b", 0.2502, 0.1689, 0], ["Zn", "2a", 0, 0.3377, 0.4941], [{"Sn": 0.625, "Ge": 0.375}, "2a", 0, 0.665, 0.9943], ["S", "2a", 0, 0.3262, 0.8688], ["S", "2a", 0, 0.6736, 0.3732], ["S", "4b", 0.2479, 0.158, 0.3649]], "relaxed_in": "r²SCAN", "starting_structure": "one between the relaxed Cu2ZnSnS4 and Cu2ZnGeS4, both begun in the structure of Cu2ZnSnS4, which is a calculated one from the Materials Project"}, "ground_state": {"method": "r²SCAN", "program": "dft", "energy_above_hull_meV_per_atom": 13}, "notes_on_the_results": {"notes": ["Among measured and predicted phases the hull is of Cu3GeS4 (I-42m), Cu3SnS4 (I-42m), ZnS (F-43m) and SnS (Pnma), and lies 10 meV per atom below the end members in this structure, from which the mixing energy is taken.", "The structure is the supercell's average, in Cu2ZnSnS4's symmetry, and the atoms lie up to 0.12 Å from its sites. A learned potential took the relaxation's first steps, and DFT finished it."]}, "run_times": {"this_property": ["r²SCAN single point, 6 runs (16 atoms): from 12 s (36 k-points, light settings) to 58 s (128 k-points) on 4 vCPUs (AMD EPYC), summing to 3.0 min.", "r²SCAN relaxation (16 atoms, 72 k-points, 5 steps): 11 s on 16 vCPUs (AMD EPYC).", "r²SCAN single point with band energies (16 atoms, 72 k-points, bands at 95 k-points): 18 s on 16 vCPUs (AMD EPYC).", "r²SCAN single point with band energies (16 atoms, 72 k-points, bands at 4 k-points): 23 s on 4 vCPUs (AMD EPYC).", "r²SCAN+SOC single point with band energies (16 atoms, 36 k-points, bands at 13 k-points): 28 s on 16 vCPUs (Intel Xeon).", "The learned potential PET-MAD, first guess at the structure, which DFT may not use (16 atoms): 12 s on 4 vCPUs (AMD EPYC).", "r²SCAN single point, 7 runs (16 atoms): from 20 s (36 k-points, spin-polarised) to 44 s (192 k-points) on 4 vCPUs (AMD EPYC), summing to 3.6 min.", "r²SCAN relaxation, 2 runs: 15 s (16 atoms, 72 k-points, 5 steps) and 2.2 min (128 atoms, 2×2×2 k-mesh, 4 steps) on 16 vCPUs (AMD EPYC).", "r²SCAN relaxation (16 atoms, 36 k-points, 5 steps): 21 s on 4 vCPUs (AMD EPYC).", "r²SCAN single point with band energies, 2 runs: 23 s (16 atoms, 96 k-points, bands at 95 k-points) and 33 s (128 atoms, 1 k-point, bands at 1 k-point) on 16 vCPUs (AMD EPYC).", "r²SCAN single point with band energies, 3 runs (16 atoms): from 13 s (8 k-points, bands at 3 k-points) to 26 s (96 k-points, bands at 4 k-points) on 4 vCPUs (AMD EPYC), summing to 52 s.", "The learned potential PET-MAD, relaxations of the shaken end members, with the choice of their supercell (128 atoms): 53 s on 4 vCPUs (AMD EPYC).", "HSE06 single point with band energies, 4 runs (16 atoms, bands at 3 k-points): from 33 s (8 k-points) to 44 s (54 k-points) on 16 vCPUs (AMD EPYC), summing to 2.5 min.", "icet and the learned potential PET-MAD, search for a special quasirandom structure, and its relaxation to start DFT from (128 atoms): 54 s on 4 vCPUs (AMD EPYC).", "r²SCAN+SOC single point with band energies, 2 runs (16 atoms, 8 k-points, bands at 3 k-points): 34 to 40 s each on 4 vCPUs (AMD EPYC).", "HSE06 single point with unfolded bands (128 atoms, 1 k-point, bands at 1 k-point): 27 min on 32 vCPUs (AMD EPYC).", "Together these used 17 vCPU-hours.", "Of these, the runs added for a random alloy's supercell (methods run: r²SCAN, a learned potential, HSE06, r²SCAN+SOC) used 17 vCPU-hours.", "A calculation may also rest on runs that weren't added for it.", "Its runs, timed or not, include those on its pure end members."]}}